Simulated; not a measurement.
{"formula": "Ca3Co(SeO3)4", "space_group": "I4_1/a", "property": "band gap", "method": {"name": "HSE06, without phonons or spin–orbit coupling", "program": "dft", "known_error": "In our tests on 44 magnetic insulators of 3d metals, HSE06 missed the measured gap, mostly an edge of absorption, by 0.7 eV on average, and was usually too wide."}, "notes": ["HSE06's band edges were sought on its k-mesh, at points where the ground state's bands lie at or near their edges, and where its own levels pointed to a narrower gap. So a place that symmetry doesn't fix is usually taken from those bands, and is only rough.", "Excitations within a partly filled d shell can absorb light far below this gap.", "Coordinates of k are in the reciprocal axes of the conventional cell.", "The remaining notes are on the crystal's structure and ground state.", "r²SCAN+U can choose the wrong magnetic order, or give one to a crystal that really has none."], "caution": "The crystal's structure or ground state is in some doubt; see the notes after the results.", "structure": {"origin_choice": 2, "cell": {"a": 7.589, "c": 22.575}, "sites": [["Ca", "4a", 0, 0.25, 0.125], ["Ca", "8e", 0, 0.25, 0.3009], ["Co", "4b", 0, 0.25, 0.625], ["Se", "16f", 0.1689, 0.0703, 0.4414], ["O", "16f", 0.0825, 0.446, 0.8752], ["O", "16f", 0.0991, 0.0599, 0.6746], ["O", "16f", 0.1283, 0.3948, 0.0306]], "relaxed_in": "r²SCAN+U (U = 2.3 eV on Co)", "starting_structure": "a calculated one from the Materials Project"}, "values": {"band_gap_eV": 4.74, "gap_type": "direct", "valence_top_at": "near k = (0.43, 0.43, 0)", "conduction_bottom_at": "near k = (0.43, 0.43, 0)", "least_direct_gap_eV": 4.74, "sizes_of_the_largest_moments_within_atomic_spheres_μB": {"Co": 2.52}}, "ground_state": {"method": "r²SCAN+U", "program": "dft", "energy_above_hull_meV_per_atom": 0, "band_gap_eV": 3.71, "magnetic_order": "ferromagnetic", "kind_of_order_is_decided_in_this_method": false}, "notes_on_the_results": {"notes": ["Both edges belong to the minority spin.", "The remaining notes are on the crystal's structure and ground state.", "The magnetic order is undecided, since the lowest states are too close to rank with confidence.", "The gap depends on the order: in r²SCAN+U and on the same k-points, another state, with opposed spins and no net moment, has a gap that is 0.06 eV wider."]}, "run_times": {"this_property": ["HSE06 single point with band energies (40 atoms, 9 k-points, bands at 7 k-points, spin-polarised): 97 s on 32 vCPUs (AMD EPYC)."]}}